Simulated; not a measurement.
{"formula": "AlP", "space_group": "F-43m", "property": "a dopant's or impurity's charge states, levels and formation energy", "of": {"defect": "Ba on Al's site"}, "series": ["Guests on Al's site in AlP (F-43m)", "Ba on Al's site in different crystals"], "results": {"r²SCAN": {"method": {"name": "r²SCAN supercell at one k-point, searched from several starting structures in PBEsol, corrected for its size, and set against HSE06's band edges, with the energies of the states that are stable or nearly so from a larger supercell of 128 atoms", "program": "VASP 6.6.1 for the supercells and the alignment of the band edges, and our DFT code for the host's permittivities, gap in HSE06 and competing phases, with our own scripts for the search, the relaxations and the size correction", "known_error": "As it's run here, 23 levels of single acceptors were 0.20 eV from measured ones on average, or 48% of their mean depth, and mostly too deep. It gave no value for 1 more, which may be the harder ones. The tests of the method as it's run here weren't blind: the calculation, and our rules for which values count, were refined after results on those cases had been seen, though nothing was fitted to them. With earlier builds and no larger supercell, a blind test missed our pass mark on 15 acceptors, whose depths were 0.20 eV from measured ones on average (75% of the mean depth), and mostly too large. Formation energies were checked only for 8 interstitial 3d metals in Si, and were 0.43 eV (16%) from measured ones on average, and mostly too low.", "formation_energies": "They are VASP's, all raised by 0.01 eV, which is our DFT code's difference from it on single points at a charge of 0, each with its own elements. That is because VASP's PAW files here are lighter."}, "values": {"host_band_gap_in_HSE06_eV": 2.28, "stable_charges": [3, 1, 0, -1], "transition_levels": [{"charges": "+3/+1", "above_valence_band_eV": 0.0, "below_conduction_band_eV": 2.28}, {"charges": "+1/0", "above_valence_band_eV": 0.76, "below_conduction_band_eV": 1.52}, {"charges": "0/-1", "above_valence_band_eV": 1.42, "below_conduction_band_eV": 0.86}], "formation_energy_with_fermi_level_at_valence_band_top_eV": {"+3": 3.06, "+2": 3.31, "+1": 3.06, "0": 3.82, "-1": 5.24}, "formation_energy_with_fermi_level_in_mid_gap_eV": 3.82, "growth_for_these_energies": {"favours_the_defect": "most", "chemical_potentials_from_elements_at_0_K_eV": {"Ba": -2.41, "Al": -1.19}, "in_equilibrium_with": ["solid BaP₃ from the Materials Project", "solid Ba₃Al₃P₅ from the Materials Project"]}, "unpaired_electrons": {"+3": 0, "+1": 0, "0": 1, "-1": 0}}, "bader_charges": {"method": "Bader's partition of r²SCAN's density in our DFT code, on VASP's structures and spins, in units of e. They are usually much smaller than formal charges.", "by_the_cell's_charge": {"+3": {"guest": 1.4, "atom_that_it_replaces": 2.21, "nearest_neighbours": [{"element": "Al", "count": 3, "mean_charge": 2.19, "in_the_perfect_crystal": 2.21}, {"element": "P", "count": 5, "mean_charge": -1.85, "in_the_perfect_crystal": -2.21}]}, "+1": {"guest": 1.29, "atom_that_it_replaces": 2.21, "nearest_neighbours": [{"element": "Al", "count": 4, "mean_charge": 2.19, "in_the_perfect_crystal": 2.21}, {"element": "P", "count": 6, "mean_charge": -2.01, "in_the_perfect_crystal": -2.21}]}, "0": {"guest": 1.26, "atom_that_it_replaces": 2.21, "nearest_neighbours": [{"element": "P", "count": 4, "mean_charge": -2.01, "in_the_perfect_crystal": -2.21}]}, "−1": {"guest": 1.23, "atom_that_it_replaces": 2.21, "nearest_neighbours": [{"element": "P", "count": 4, "mean_charge": -2.14, "in_the_perfect_crystal": -2.21}]}}}, "second_code": {"method": "Our DFT code repeated the stable states in r²SCAN as single points on VASP's structures and spins, with its own PAW files and its own energies of the elements. It then searched each for a lower electronic state, with the spin free and the atoms held. The structures, the band edges, any change in a larger supercell and any hydrogen-like estimate are taken from the first calculation, so those aren't checked.", "levels_above_valence_band": {"(+3/+1)": {"VASP_eV": 0.0, "dft_eV": 0.01, "difference_as_percent_of_the_gap": 0.3}, "(+1/0)": {"VASP_eV": 0.76, "dft_eV": 0.79, "difference_as_percent_of_the_gap": 1.1}, "(0/−1)": {"VASP_eV": 1.42, "dft_eV": 1.41, "difference_as_percent_of_the_gap": -0.7}}, "formation_energy_from_the_elements_in_mid_gap": {"VASP_eV": 2.58, "dft_eV": 2.6, "difference_as_percent": 0.5}, "search_by_charge": {"+3": "It found no state more than 0.05 eV lower.", "+1": "It found no state more than 0.05 eV lower.", "0": "It found no state more than 0.05 eV lower.", "−1": "It found no state more than 0.05 eV lower."}}, "g0w0": {"method": "Our DFT code ran G₀W₀ from r²SCAN, without spin–orbit coupling, on the host's own cell, with a k-mesh of 4×4×4, and on the defect's closed shells, with the supercell's 54 sites and one k-point. A closed shell's quasiparticle gives the level with the atoms held, and our own code corrects that for the cell's size, taking its charge as a point. VASP's energy of the relaxation that follows is added where an electron leaves, and subtracted where one arrives. A level that takes several electrons at once is the mean of its steps. These levels weren't converged in the cell's size or checked against measurements, and a d or f level can depend strongly on the functional from which G₀W₀ starts.", "host's_gap_eV": 2.67, "levels": {"(+1/0)": {"r²SCAN's_level_as_percent_of_HSE06's_gap": 33, "G₀W₀'s_level_above_its_valence_band_eV": 0.92, "as_percent_of_its_gap": 35, "steps": [{"from_charge": 1, "to_charge": 0, "G₀W₀'s_level_with_the_atoms_held_eV": 2.14, "r²SCAN's_relaxation_energy_in_the_first_supercell_eV": 0.75, "change_in_a_larger_supercell_eV": -0.47}]}, "(0/−1)": {"r²SCAN's_level_as_percent_of_HSE06's_gap": 62, "G₀W₀'s_level_above_its_valence_band_eV": 1.49, "as_percent_of_its_gap": 56, "steps": [{"from_charge": -1, "to_charge": 0, "G₀W₀'s_level_with_the_atoms_held_eV": 1.6, "r²SCAN's_relaxation_energy_in_the_first_supercell_eV": 0.29, "change_in_a_larger_supercell_eV": -0.4}]}}}}, "HSE06": {"method": {"name": "HSE06 supercell at one k-point, with the atoms relaxed from where r²SCAN left them after a search in PBEsol, and corrected for its size, with r²SCAN's changes of energy in a larger supercell of 128 atoms", "program": "Our DFT code, after the semilocal runs in VASP 6.6.1, with our own scripts for the search, the relaxations and the size correction", "known_error": "As it's run here, 22 levels of single acceptors were 0.12 eV from measured ones on average, or 29% of their mean depth. It gave no value for 2 more, which may be the harder ones. The tests of the method as it's run here weren't blind: the calculation, and our rules for which values count, were refined after results on those cases had been seen, though nothing was fitted to them."}, "values": {"host_band_gap_eV": 2.28, "stable_charges": [1, 0, -1], "transition_levels": [{"charges": "+1/0", "above_valence_band_eV": 0.82, "below_conduction_band_eV": 1.46}, {"charges": "0/-1", "above_valence_band_eV": 1.29, "below_conduction_band_eV": 0.99}]}}, "DD-RSH-CAM": {"method": {"name": "DD-RSH-CAM supercell at one k-point, with the atoms relaxed from where r²SCAN left them after a search in PBEsol, and corrected for its size, with r²SCAN's changes of energy in a larger supercell of 128 atoms", "program": "Our DFT code, after the semilocal runs in VASP 6.6.1, with our own scripts for the search, the relaxations and the size correction", "known_error": "As it's run here, 20 levels of single acceptors were 0.53 eV from measured ones on average, or 122% of their mean depth, and mostly too deep. We count that as a miss. It gave no value for 4 more, which may be the harder ones. The tests of the method as it's run here weren't blind: the calculation, and our rules for which values count, were refined after results on those cases had been seen, though nothing was fitted to them."}, "values": {"host_band_gap_eV": 2.49, "stable_charges": [3, 1, 0, -1], "further_charges_may_be_stable": true, "transition_levels": [{"charges": "+3/+1", "above_valence_band_eV": 0.12, "below_conduction_band_eV": 2.37}, {"charges": "+1/0", "above_valence_band_eV": 0.95, "below_conduction_band_eV": 1.54}, {"charges": "0/-1", "above_valence_band_eV": 1.44, "below_conduction_band_eV": 1.05}]}}}, "formation_energy_from_the_elements_in_mid_gap": {"about": "The guest comes from its element at 0 K, and any atom that it replaces returns to its own, so no compound limits their chemical potentials. The Fermi level is in the middle of HSE06's gap, and each method has its own lowest charge there. The elements have r²SCAN's structures and magnetic orders in each method, but for weak moments and moves worth under 0.05 eV, and any change that r²SCAN found in a larger supercell is added in each. Unless it's noted otherwise, the r²SCAN and rev-vdW-DF2 values are VASP's, shifted by our DFT code's difference from it on single points in r²SCAN. The HSE06 value comes from the same code and supercells as its levels, with no dispersion forces. The rev-vdW-DF2 value comes from single points in VASP on r²SCAN's structures and spins, at each charge within 0.5 eV of the lowest in r²SCAN. HSE06's and rev-vdW-DF2's formation energies haven't been checked against measurements.", "r²SCAN": {"program": "VASP, shifted towards our DFT code", "charge": 0, "energy_eV": 2.6}, "HSE06": {"program": "our DFT code", "charge": 0, "energy_eV": 2.75, "by_charge_with_fermi_level_at_valence_band_top_eV": {"+1": 1.93, "0": 2.75, "−1": 4.04}}, "rev-vdW-DF2": {"program": "VASP, shifted towards our DFT code", "charge": 0, "energy_eV": 2.43}, "agreement": {"on_the_sign": "they agree", "spread_eV": 0.32, "spread_as_percent_of_the_mean_size": 12}}, "explaining_quantities": {"about": "These are for the first supercell, and the charges that came out stable, except those whose energy is only an estimate. Each functional relaxes from the last one's structure, and stops once it's predicted to gain under 8 meV more (16 in r²SCAN, after its first step), so distances may be a few hundredths of an Å off its own minimum, or still the last one's. One k-point can split bonds that should be equal, by as much as 6% for a soft centre in a narrow gap, and so a splitting of that size doesn't show a real distortion. A guest's move off its site may be false too. Orbitals are Kohn–Sham ones at the supercell's one k-point, which misses the band edges, and count from that functional's own valence-band top with no correction for the cell's charge, so they aren't transition levels. The nearest atoms needn't all be bonded.", "host_band_edges_on_r²SCAN's_structure_with_the_mean_potentials_aligned": {"r²SCAN": {"valence_band_top_eV": 0.0, "conduction_band_bottom_eV": 1.93}, "HSE06": {"valence_band_top_eV": -0.3, "conduction_band_bottom_eV": 1.98}}, "host_static_permittivity_in_r²SCAN_principal_values": [9.5, 9.5, 9.5], "r²SCAN": {"moments_and_shares": "within VASP's atomic spheres", "nearest_atoms_of_the_replaced_atom_Å": {"P": [2.37, 2.37, 2.37, 2.37]}, "by_charge": {"+3": {"nearest_atoms_Å": {"P": [3.01, 3.05, 3.12, 3.24, 3.45, 3.75], "Al": [3.38, 3.39, 3.56]}, "guest_off_its_site_Å": 0.96, "largest_move_of_a_host_atom_Å": 1.25, "the_cell's_moment_μB": 0, "highest_filled_orbital": {"eV": -0.06, "percent_on_the_guest": 5}, "lowest_empty_orbital": {"eV": 1.5, "percent_on_the_guest": 6}}, "+1": {"nearest_atoms_Å": {"P": [2.87, 2.91, 2.99, 2.99, 3.43, 3.43], "Al": [3.41, 3.41, 3.47, 3.48]}, "guest_off_its_site_Å": 1.02, "largest_move_of_a_host_atom_Å": 1.08, "the_cell's_moment_μB": 0, "highest_filled_orbital": {"eV": 0.02, "percent_on_the_guest": 6}, "lowest_empty_orbital": {"eV": 1.7, "percent_on_the_guest": 10}}, "0": {"nearest_atoms_Å": {"P": [2.81, 2.82, 2.97, 2.99], "Al": [3.46, 3.47, 3.5]}, "guest_off_its_site_Å": 0.91, "largest_move_of_a_host_atom_Å": 0.84, "the_cell's_moment_μB": 1, "moment_on_the_guest_μB": 0.04, "highest_filled_orbital": {"eV": 0.92, "percent_on_the_guest": 10}, "lowest_empty_orbital": {"eV": 1.62, "percent_on_the_guest": 12}}, "-1": {"nearest_atoms_Å": {"P": [2.82, 2.83, 2.87, 2.92], "Al": [3.51]}, "guest_off_its_site_Å": 0.66, "largest_move_of_a_host_atom_Å": 0.83, "the_cell's_moment_μB": 0, "highest_filled_orbital": {"eV": 1.21, "percent_on_the_guest": 11}, "lowest_empty_orbital": {"eV": 2.54, "percent_on_the_guest": 2}}}}, "HSE06": {"moments_and_shares": "Hirshfeld's and Voronoi's, in our DFT code", "nearest_atoms_of_the_replaced_atom_Å": {"P": [2.37, 2.37, 2.37, 2.37]}, "by_charge": {"+1": {"nearest_atoms_Å": {"P": [2.89, 2.95, 2.99, 2.99, 3.38, 3.38], "Al": [3.38, 3.39, 3.46, 3.47]}, "guest_off_its_site_Å": 1.07, "largest_move_of_a_host_atom_Å": 1.16, "the_cell's_moment_μB": 0, "highest_filled_orbital": {"eV": 0.03, "percent_on_the_guest": 6}, "lowest_empty_orbital": {"eV": 2.42, "percent_on_the_guest": 9}}, "0": {"nearest_atoms_Å": {"P": [2.81, 2.81, 2.95, 2.97], "Al": [3.46, 3.46, 3.5, 3.5]}, "guest_off_its_site_Å": 0.9, "largest_move_of_a_host_atom_Å": 0.84, "the_cell's_moment_μB": 1, "moment_on_the_guest_μB": 0.1, "highest_filled_orbital": {"eV": 0.9, "percent_on_the_guest": 8}, "lowest_empty_orbital": {"eV": 1.95, "percent_on_the_guest": 9}}, "-1": {"nearest_atoms_Å": {"P": [2.83, 2.83, 2.88, 2.94], "Al": [3.5]}, "guest_off_its_site_Å": 0.66, "largest_move_of_a_host_atom_Å": 0.83, "the_cell's_moment_μB": 0, "highest_filled_orbital": {"eV": 1.17, "percent_on_the_guest": 9}, "lowest_empty_orbital": {"eV": 2.92, "percent_on_the_guest": 1}}}}, "DD-RSH-CAM": {"moments_and_shares": "Hirshfeld's and Voronoi's, in our DFT code", "nearest_atoms_of_the_replaced_atom_Å": {"P": [2.37, 2.37, 2.37, 2.37]}, "by_charge": {"+3": {"nearest_atoms_Å": {"P": [3.0, 3.02, 3.09, 3.25, 3.4, 3.75], "Al": [3.35, 3.37, 3.57]}, "guest_off_its_site_Å": 0.98, "largest_move_of_a_host_atom_Å": 1.24, "the_cell's_moment_μB": 0, "highest_filled_orbital": {"eV": -0.13, "percent_on_the_guest": 4}, "lowest_empty_orbital": {"eV": 2.23, "percent_on_the_guest": 7}}, "+1": {"nearest_atoms_Å": {"P": [2.88, 2.93, 2.99, 3.0, 3.37, 3.37], "Al": [3.38, 3.38, 3.45, 3.45]}, "guest_off_its_site_Å": 1.08, "largest_move_of_a_host_atom_Å": 1.13, "the_cell's_moment_μB": 0, "highest_filled_orbital": {"eV": 0.02, "percent_on_the_guest": 6}, "lowest_empty_orbital": {"eV": 2.56, "percent_on_the_guest": 8}}, "0": {"nearest_atoms_Å": {"P": [2.81, 2.81, 2.95, 2.97], "Al": [3.46, 3.46, 3.5, 3.5]}, "guest_off_its_site_Å": 0.91, "largest_move_of_a_host_atom_Å": 0.84, "the_cell's_moment_μB": 1, "moment_on_the_guest_μB": 0.1, "highest_filled_orbital": {"eV": 0.9, "percent_on_the_guest": 8}, "lowest_empty_orbital": {"eV": 2.22, "percent_on_the_guest": 9}}, "-1": {"nearest_atoms_Å": {"P": [2.83, 2.83, 2.88, 2.94], "Al": [3.49]}, "guest_off_its_site_Å": 0.67, "largest_move_of_a_host_atom_Å": 0.84, "the_cell's_moment_μB": 0, "highest_filled_orbital": {"eV": 1.19, "percent_on_the_guest": 9}, "lowest_empty_orbital": {"eV": 3.12, "percent_on_the_guest": 1}}}}}, "structure": {"host": {"relaxed_in": "r²SCAN", "relaxed_by": "our DFT code", "cell": {"a": 5.478}, "sites": [["Al", "4a", 0, 0, 0], ["P", "4c", 0.25, 0.25, 0.25]], "starting_structure": "a measured one from the Crystallography Open Database"}, "defect_in_r²SCAN": {"supercell_vectors_Å": [[-8.218, 0.0, 8.218], [0.0, 8.218, 8.218], [-8.218, 8.218, 0.0]], "the_16_nearest_atoms_from_the_guest_by_charge_Å": {"+3": [["P", -2.48, -1.33, 1.06], ["P", -2.03, 1.63, -1.6], ["P", 0.79, -1.82, -2.42], ["P", 1.24, 2.56, 1.55], ["Al", 2.14, 0.44, 2.58], ["Al", 2.04, -2.68, -0.4], ["P", 3.16, -1.0, 0.93], ["Al", -0.9, -2.48, 2.38], ["P", 0.48, -0.93, 3.6], ["Al", 1.87, 3.21, -0.67], ["Al", 1.88, 0.22, -3.33], ["P", 3.11, 1.57, -1.8], ["P", 0.48, -3.79, 0.96], ["Al", -1.34, -2.49, -3.04], ["Al", -3.51, 0.36, 2.29], ["Al", -0.86, 3.0, -3.06]], "+1": [["P", 1.98, -0.56, -2.0], ["P", -2.01, -0.64, 2.0], ["P", 1.41, 2.33, 1.23], ["P", -1.25, 2.32, -1.42], ["Al", -0.01, -1.79, 2.9], ["Al", -2.91, -1.78, -0.01], ["P", 1.38, -2.89, 1.24], ["P", -1.25, -2.88, -1.39], ["Al", 3.0, -1.74, -0.17], ["Al", 0.16, -1.73, -3.01], ["Al", 2.79, 1.06, 2.6], ["Al", -2.62, 1.06, -2.8], ["Al", -2.74, 1.41, 2.72], ["P", 1.42, -0.3, 4.03], ["P", -4.05, -0.3, -1.44], ["Al", 0.07, -4.39, -0.09]], "0": [["P", -1.92, -0.86, 1.86], ["P", 1.87, -0.85, -1.93], ["P", 1.36, 2.28, 1.34], ["P", -1.39, 2.25, -1.4], ["Al", -0.07, -1.93, 2.87], ["Al", 2.88, -1.93, -0.09], ["Al", -2.92, -1.92, 0.01], ["Al", 0.02, -1.92, -2.94], ["P", 1.32, -3.11, 1.31], ["P", -1.37, -3.1, -1.38], ["Al", 2.7, 0.93, 2.68], ["Al", -2.74, 0.93, -2.76], ["Al", -2.84, 1.03, 2.78], ["Al", 2.8, 1.03, -2.85], ["P", 1.32, -0.45, 4.07], ["P", 4.09, -0.45, 1.3]], "-1": [["P", 1.72, -1.13, -1.93], ["P", -1.91, -1.2, 1.71], ["P", 1.41, 2.12, 1.33], ["P", -1.46, 2.02, -1.53], ["Al", -0.11, -2.22, 2.72], ["Al", 2.8, -2.2, -0.2], ["Al", -2.9, -2.19, -0.11], ["Al", -0.02, -2.17, -2.98], ["Al", 2.69, 0.68, 2.6], ["P", 1.3, -3.43, 1.21], ["Al", -2.83, 0.67, 2.64], ["P", -1.41, -3.43, -1.5], ["Al", -2.77, 0.65, -2.85], ["Al", 2.72, 0.67, -2.91], ["P", 1.29, -0.73, 3.95], ["Al", -0.03, 3.37, 2.56]]}}}, "notes": {"on all the methods": ["Charges from +3 to −1 were calculated, in a supercell of 54 atoms whose images lie 11.6 Å apart. There, at one mean-value k-point, away from Γ, VASP relaxed 81 defect structures with PBEsol, and then, with r²SCAN, the best at each charge that the defect held. A relaxation stops, often at its first step in the second functional, once it is predicted to gain under 4 meV more in the first or 8 meV in the second (16 after its first step), and that gain is counted. One that runs out of steps may have up to 50 meV left. The size correction (after Kumagai and Oba) uses a static permittivity of 9.5. Of the structures in PBEsol, 60 began from random distortions, at charges of +3, +2, +1, 0 and −1. Where PBEsol left other forms near the best there, the lowest few were relaxed in r²SCAN too. Last, four in PBEsol began from the best structure of a nearby charge. That stage, with its finds carried to nearby charges, lowered the first supercell's own state by 0.10 eV at +3. Since the first supercell's size can decide between close structures, three more of them, at charges of +2 and +1, were relaxed in r²SCAN in a larger one too. No clearly lower state came of that.", "At a charge of +1 the larger supercell changed the energy by far more than is usual, so the two cells may have relaxed to different structures, and the energies and levels there are less sure.", "Only the nearest neighbours are listed, so longer bonds may be left out.", "Every value leaves out spin–orbit coupling, which in r²SCAN narrows the host's gap by 0.02 eV (1%).", "The host was relaxed with its symmetry kept. On a coarser k-mesh that both codes took, VASP's gap with the supercell's PAW files differs from our DFT code's in HSE06 by +0.004 eV (+0.2%), and in DD-RSH-CAM by +0.014 eV (+0.6%).", "DD-RSH-CAM's share of exact exchange comes from the electronic permittivity in r²SCAN, and wasn't made self-consistent. Fitted to the screening in the random-phase approximation on r²SCAN's bands, its inverse range is 1.23 Å⁻¹.", "The search can still miss a lower structure. In 91 settled defects of a random sample, twelve further random starting structures at each charge that they held lowered the least energy at some Fermi level by over 0.1 eV in 11, in r²SCAN's first supercell. The median of those falls was 0.4 eV (17% of the gap), and the largest 1.9 eV. Counting unstable charges too, 27 of 424 states fell by over 0.1 eV. This record's values include no such further random structures.", "At a charge of +3, the stage with random starts replaced the search's earlier state, for a gain of under 0.5 eV. That earlier state didn't go on to any larger supercell or hybrid, where it could be the lower. ", "To scale any error here, 0.1 eV is 4.4% of this crystal's gap in HSE06. The tests and other runs of ours that the methods' notes cite mostly used earlier builds of the programs."], "on r²SCAN": ["Aligned by the mean electrostatic potential, HSE06's valence-band top lies 0.30 eV below r²SCAN's, and its conduction-band bottom 0.05 eV above r²SCAN's, whose gap is 1.93 eV with the supercell's settings. Unless it is said below, a deep level stays put while those edges move, so its depth changes by that edge's shift.", "With r²SCAN, VASP also relaxed the states that are stable or nearly so in a larger supercell, of 128 atoms whose images lie 15.5 Å apart, and corrected them likewise. That changed their energies by +0.35 eV at +3, +0.49 eV at +2, +0.55 eV at +1, +0.08 eV at 0 and −0.32 eV at −1. The results include those changes, while the structures are the first cell's. Any other charge takes the change of the nearest one that was repeated. Counting from the valence-band top, the first cell alone gave (+1/0) at 1.23 eV; (0/−1) at 1.82 eV. A still larger cell might move (+1/0), (0/−1) and the formation energy by up to as much again, either way.", "The level (+3/+1) takes more than one electron at once (negative U), and there the charge +2 lies 0.25 eV higher.", "At a charge of −1, it has 4 P at 2.82 to 2.92 Å, where Al had 4 P at 2.37 Å, and lies 0.7 Å off the site, and 2 P atoms have moved 0.7 to 0.8 Å away from the defect's site. At a charge of 0, with one unpaired electron and 62% of the atoms' spin on two P, it has 4 P at 2.81 to 2.99 Å, where Al had 4 P at 2.37 Å, and lies 0.9 Å off the site, and 2 P atoms have moved 0.8 Å away from the defect's site. At a charge of +1, it has 6 P at 2.87 to 3.43 Å and 4 Al at 3.41 to 3.48 Å, where Al had 4 P at 2.37 Å, and lies 1.0 Å off the site, and one P atom has moved 1.1 Å away from the defect's site. At a charge of +3, it has 5 P at 3.01 to 3.45 Å and 3 Al at 3.38 to 3.56 Å, where Al had 4 P at 2.37 Å, and lies 1.0 Å off the site, and 2 P atoms have moved 1.1 to 1.2 Å away from the defect's site, and two P have formed a bond of 2.28 Å.", "That relaxation includes its change of +0.02 eV from the first supercell to the larger one in r²SCAN, since that cell changed the two charges' energies unequally. Of the first supercell's 0.29 eV, 0.05 eV is the correction for the cell's size, mostly for the ions' polarisation beyond it. The motion and its forces are only those within the cell. By the forces that set off that motion, the phonons' mean energy is 36 meV, and so the Huang–Rhys factor is 8.7. That makes the band 0.25 eV wide at half its height in the cold, and 0.32 eV at 300 K. The two states' parabolas cross 1.0 eV up, which is the classical barrier to capture without light. Any error in HSE06's gap passes into these energies. Stiff modes rule the phonons' mean energy, so the Huang–Rhys factor is a lower bound. In our tests of an earlier version of this method in GaN, emission peaks were 0.15 to 0.9 eV too low, or 4 to 26% of its gap.", "That near the valence-band top, and at so high a charge, (+3/+1) may not lie in the gap at all, given the error of the correction for the cell's size.", "The supercell's shape and volume were held, and the strain around this Ba reaches its images, so the formation energies may be too high or too low.", "The size correction reaches 2.0 eV in the first supercell, so the energy at a charge of +3 is less sure. The level (+3/+1) lies inside r²SCAN's own valence band, and would leave the gap if it moved with that edge to HSE06's.", "The chemical potentials rest on energies at 0 K in r²SCAN, by our DFT code, of the elements, the host and any competing phases, each relaxed within its symmetry and searched for lower magnetic states in small cells. Those phases were picked from lists of known and predicted crystals by earlier calculations and learned potentials' estimates, so one may have been missed. Unmeasured cells that seem to be only the host with a little of the guest weren't counted.", "This Ba has no valence electron left to give once the defect's charge is −1, so at +1 and +3 the further holes are on the host's atoms."], "on HSE06": ["Our DFT code then relaxed the perfect cell and five of the defect's structures in HSE06, on the same lattice. The perfect cell's atoms hardly moved. The valence-band top is the perfect cell's highest level, moved by HSE06's step from its k-point to the true top, and the gap of 2.3 eV is HSE06's by our DFT code.", "At each structure's end our DFT code searched for a lower electronic state, with the net spin free. The atoms were held in that search, so it can miss a state that is lower only once they have moved. For the states that count it found none more than 0.03 eV lower.", "With r²SCAN, VASP also relaxed the states that are stable or nearly so in a larger supercell, of 128 atoms whose images lie 15.5 Å apart, and corrected them likewise. That changed their energies by +0.35 eV at +3, +0.49 eV at +2, +0.55 eV at +1, +0.08 eV at 0 and −0.32 eV at −1. HSE06 wasn't run in that cell, and its energies at those charges are given the same changes. A still larger cell might move a level by up to as much again, either way. Any other charge takes the change of the nearest one that was repeated.", "At a charge of −1, it has 4 P at 2.83 to 2.94 Å, where Al had 4 P at 2.37 Å, and lies 0.7 Å off the site, and 2 P atoms have moved 0.7 to 0.8 Å away from the defect's site. At a charge of 0, with one unpaired electron and 63% of the atoms' spin on three P, it has 4 P at 2.81 to 2.97 Å, where Al had 4 P at 2.37 Å, and lies 0.9 Å off the site, and 2 P atoms have moved 0.8 Å away from the defect's site. At a charge of +1, it has 6 P at 2.89 to 3.38 Å and 4 Al at 3.38 to 3.47 Å, where Al had 4 P at 2.37 Å, and lies 1.1 Å off the site, and one P atom has moved 1.2 Å away from the defect's site, and two P have formed a bond of 2.43 Å.", "At a charge of +3 it can rearrange, but the best such structure that was found misses being stable by 0.00 eV where it comes nearest: it has 5 P at 3.00 to 3.41 Å and 3 Al at 3.36 to 3.57 Å, where Al had 4 P at 2.37 Å, and lies 1.0 Å off the site, and 2 P atoms have moved 1.1 to 1.2 Å away from the defect's site, and two P have formed a bond of 2.28 Å.", "The defect's own relaxation in HSE06 gained 0.03 eV at +3, 0.04 eV at +2, 0.04 eV at +1, 0.01 eV at 0 and 0.01 eV at −1.", "The atoms then move, by 4.1 amu^½ Å in mass-weighted distance, and give 0.33 eV to phonons, so the emission peaks at 0.97 eV. That relaxation includes its change of +0.02 eV from the first supercell to the larger one in r²SCAN, since that cell changed the two charges' energies unequally. Of the first supercell's 0.31 eV, 0.05 eV is the correction for the cell's size, mostly for the ions' polarisation beyond it. The motion and its forces are only those within the cell. By the forces that set off that motion, the phonons' mean energy is 33 meV, and so the Huang–Rhys factor is 9.8. That makes the band 0.25 eV wide at half its height in the cold, and 0.33 eV at 300 K. The two states' parabolas cross 0.71 eV up, which is the classical barrier to capture without light. Any error in HSE06's gap passes into these energies. Stiff modes rule the phonons' mean energy, so the Huang–Rhys factor is a lower bound. This hybrid's light, as it's calculated here, wasn't checked against measurement.", "This Ba has no valence electron left to give once the defect's charge is −1, so at +1 the further holes are on the host's atoms."], "on DD-RSH-CAM": ["Our DFT code then relaxed the perfect cell and five of the defect's structures in DD-RSH-CAM, on the same lattice. The perfect cell's atoms hardly moved. The valence-band top is the perfect cell's highest level, moved by DD-RSH-CAM's step from its k-point to the true top, and the gap of 2.5 eV is DD-RSH-CAM's by our DFT code. DD-RSH-CAM's share of exact exchange falls from 100% at short range to 14% at long range, which is the inverse of the crystal's electronic permittivity, and is half way between at 0.4 Å.", "At each structure's end our DFT code searched for a lower electronic state, with the net spin free. The atoms were held in that search, so it can miss a state that is lower only once they have moved. For the states that count it found none more than 0.03 eV lower.", "With r²SCAN, VASP also relaxed the states that are stable or nearly so in a larger supercell, of 128 atoms whose images lie 15.5 Å apart, and corrected them likewise. That changed their energies by +0.35 eV at +3, +0.49 eV at +2, +0.55 eV at +1, +0.08 eV at 0 and −0.32 eV at −1. DD-RSH-CAM wasn't run in that cell, and its energies at those charges are given the same changes. A still larger cell might move a level by up to as much again, either way. Any other charge takes the change of the nearest one that was repeated.", "As the Fermi level rises through the gap, the defect's charge goes from +3 to +1, then 0, then −1. (+3/+1) lies 0.12 eV above the valence-band top and 2.37 eV below the conduction-band bottom.", "That puts (+3/+1) 2.28 eV, (+1/0) 1.52 eV and (0/−1) 0.86 eV below HSE06's conduction-band bottom.", "At a charge of −1, it has 4 P at 2.83 to 2.94 Å, where Al had 4 P at 2.37 Å, and lies 0.7 Å off the site, and 2 P atoms have moved 0.7 to 0.8 Å away from the defect's site. At a charge of 0, with one unpaired electron and 63% of the atoms' spin on three P, it has 4 P at 2.81 to 2.97 Å, where Al had 4 P at 2.37 Å, and lies 0.9 Å off the site, and 2 P atoms have moved 0.8 Å away from the defect's site. At a charge of +1, it has 6 P at 2.88 to 3.37 Å and 4 Al at 3.38 to 3.45 Å, where Al had 4 P at 2.37 Å, and lies 1.1 Å off the site, and one P atom has moved 1.1 Å away from the defect's site, and two P have formed a bond of 2.51 Å. At a charge of +3, it has 5 P at 3.00 to 3.40 Å and 3 Al at 3.35 to 3.57 Å, where Al had 4 P at 2.37 Å, and lies 1.0 Å off the site, and 2 P atoms have moved 1.1 to 1.2 Å away from the defect's site, and two P have formed a bond of 2.27 Å.", "The defect's own relaxation in DD-RSH-CAM gained 0.03 eV at +3, 0.04 eV at +2, 0.03 eV at +1, 0.01 eV at 0 and 0.01 eV at −1.", "That relaxation includes its change of +0.02 eV from the first supercell to the larger one in r²SCAN, since that cell changed the two charges' energies unequally. Of the first supercell's 0.31 eV, 0.05 eV is the correction for the cell's size, mostly for the ions' polarisation beyond it. The motion and its forces are only those within the cell. By the forces that set off that motion, the phonons' mean energy is 33 meV, and so the Huang–Rhys factor is 9.8. That makes the band 0.25 eV wide at half its height in the cold, and 0.33 eV at 300 K. The two states' parabolas cross 0.94 eV up, which is the classical barrier to capture without light. Any error in DD-RSH-CAM's gap passes into these energies. Stiff modes rule the phonons' mean energy, so the Huang–Rhys factor is a lower bound. This hybrid's light, as it's calculated here, wasn't checked against measurement.", "That near the valence-band top, and at so high a charge, (+3/+1) may not lie in the gap at all, given the error of the correction for the cell's size.", "This Ba has no valence electron left to give once the defect's charge is −1, so at +1 and +3 the further holes are on the host's atoms."]}, "run_times": ["HSE06 single point, with a search for lower states, in our DFT code, 2 runs (54 atoms): 66 to 89 s each on 8 vCPUs (AMD EPYC).", "HSE06 relaxation, with a search for lower states, in our DFT code, 6 runs (54 atoms): 26 to 310 s each on 8 vCPUs (AMD EPYC, Intel Xeon).", "HSE06 band edges of the host in our DFT code (2 atoms): 4 s on 16 vCPUs (AMD EPYC).", "DD-RSH-CAM single point, with a search for lower states, in our DFT code, 2 runs (54 atoms): 87 to 152 s each on 8 vCPUs (AMD EPYC, Intel Xeon).", "DD-RSH-CAM relaxation, with a search for lower states, in our DFT code, 6 runs (54 atoms): 34 to 491 s each on 8 vCPUs (AMD EPYC, Intel Xeon).", "DD-RSH-CAM band edges of the host in our DFT code (2 atoms): 5 s on 16 vCPUs (AMD EPYC).", "HSE06 single point of a reference in our DFT code, 2 runs (1 atoms): 9 to 11 s each on 8 vCPUs (AMD EPYC).", "r²SCAN single point, with a search for lower states, in our DFT code, 5 runs (54 atoms): 15 to 95 s each on 8 vCPUs (AMD EPYC, Intel Xeon).", "r²SCAN single point of a reference in our DFT code, 2 runs (1 atoms): 3 s each on 8 vCPUs (AMD EPYC).", "G₀W₀ of the host in our DFT code (2 atoms): 10 s on 16 vCPUs (Intel Xeon).", "G₀W₀ of a doped supercell in our DFT code, 2 runs (54 atoms): 28 to 92 s each on 16 vCPUs (AMD EPYC)."]}